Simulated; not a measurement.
{"formula": "Sb2O3", "space_group": "Fd-3m", "property": "relaxed structure and ground state", "method": {"name": "HSEsol", "program": "dft", "in_general": "The crystal is relaxed with density functional theory in a plane-wave PAW code, using HSEsol, a hybrid of PBEsol with a quarter of exact exchange at short range, with spin. DFT starts from a learned potential's guess (PET-MAD or PET-OMat) where that lies near the starting structure, and from the starting structure too where the guess goes far. A few collinear magnetic orders are tried wherever a moment survives, and the relaxation keeps the starting symmetry unless such an order lowers it. All this is at 0 K, for perfectly ordered crystals, without zero-point energy, spin–orbit coupling, a Hubbard U or long-range dispersion forces. Here r²SCAN relaxes each crystal first and searches its magnetic orders. HSEsol then relaxes it again on a coarser k-mesh, and its energy is corrected to the usual mesh by the change that r²SCAN shows between the two. In HSE06, where we tested it, that leaves an error of about 2 meV per atom in an insulator, and up to 20 in a metal. Where both functionals give a crystal no moments and a gap of over 0.15 eV, and r²SCAN shows that the coarser mesh displaces its structure, that is corrected in the same way.", "caveats": ["HSEsol keeps HSE06's screening length, which HSE06's authors chose partly by its agreement with 13 solids' measured band gaps, and this crystal may have been among them."]}, "values": {"volume_Å3_per_atom": 17.1, "density_g_per_cm3": 5.66, "formation_energy_eV_per_atom": -1.326, "band_gap_eV": 4.14, "least_direct_gap_eV": 4.34, "magnetic_order": "none"}, "structure": {"origin_choice": 2, "cell": {"a": 11.101}, "sites": [["Sb", "32e", 0.2398, 0.2398, 0.2398], ["O", "48f", 0.3108, 0.125, 0.125]], "relaxed_in": "HSEsol", "starting_structure": "a measured one from the Crystallography Open Database", "before_relaxation": {"space_group": "Fd-3m", "origin_choice": 2, "cell": {"a": 11.152}, "sites": [["Sb", "32e", 0.2397, 0.2397, 0.2397], ["O", "48f", 0.3113, 0.125, 0.125]]}}, "measured": ["Measured at an unlisted temperature: a = 11.152 Å (Svensson, Acta Crystallographica B, 1975; COD 9007609). The relaxed volume is 1.4% smaller. In the measured cell, the relaxed fractional coordinates put every atom within 0.01 Å of its measured place."], "notes_on_the_results": {"notes": ["Relaxed Sb₂O₃: space group Fd-3m, 20 atoms in the primitive cell, 17.10 Å³ per atom, 5.66 g/cm³", "Neighbours: Sb has 3 O at 1.97 Å [SbO₃ trigonal pyramid]. O has 2 Sb at 1.97 Å (133° apart). The shortest Sb–Sb distance is 3.61 Å.", "The strongest bonds, judged by their lengths, form separate Sb₄O₆ groups, and the shortest contact between those is Sb–O at 2.91 Å.", "Formation energy: −1.326 eV per atom, from rhombohedral Sb (space group R-3m) and O₂ molecules.", "Magnetism: no moments.", "r²SCAN had relaxed the crystal to 18.03 Å³ per atom.", "Band gap (HSEsol): 4.14 eV, indirect, from L to Γ. The least direct gap is 4.34 eV, at Γ. On this structure r²SCAN's gap is 3.57 eV, and its least direct gap is 3.79 eV."]}, "run_times": {"this_calculation": ["r²SCAN single point, 3 runs (20 atoms): from 3 s (2×2×2 k-mesh) to 9 s (3×3×3 k-mesh, spin-polarised) on 4 vCPUs (AMD EPYC), summing to 17 s.", "r²SCAN relaxation (20 atoms, 3×3×3 k-mesh, 7 steps): 7 s on 4 vCPUs (AMD EPYC).", "r²SCAN relaxation (20 atoms, 5×5×5 k-mesh, 2 steps): 4 s on 16 vCPUs (AMD EPYC).", "HSEsol relaxation (20 atoms, 2×2×2 k-mesh, 6 steps): 56 s on 16 vCPUs (AMD EPYC).", "r²SCAN single point with band energies, 4 runs (20 atoms, 3×3×3 k-mesh): from 6 s (bands at 13 k-points) to 7 s (bands at 15 k-points) on 4 vCPUs (AMD EPYC), summing to 26 s.", "HSEsol single point with band energies (20 atoms, 16 k-points, bands at 3 k-points): 26 s on 16 vCPUs (AMD EPYC).", "Together these used 26 vCPU-minutes."]}}